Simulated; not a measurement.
{"formula": "Pb4La3BiO14", "space_group": "C2", "property": "electric field gradients and quadrupole couplings", "method": {"name": "r²SCAN", "program": "dft", "known_error": "In our tests on 74 crystals, 83 quadrupole couplings of various elements lay typically 10% from the measured ones, and within 25% four times in five, though small ones can be far off."}, "notes": ["The gradients are for atoms at rest. Vzz is the tensor's principal value of largest size. A coupling is the size of eQVzz/h, for the isotope's tabulated quadrupole moment Q (Stone, IAEA, INDC(NDS)-0833, 2021, and for Bi arXiv:2503.19488). A site's number counts its element's sites in the structure's order. The gradients are calculated with harder PAW data than usual, which can change the gradients at elements other than Bi by about a tenth.", "Spin–orbit coupling is left out, which can move the gradients at and beside Pb and Bi. In our tests it moved some heavy elements' by next to nothing, and Bi's in Bi₂Se₃ by over half.", "The remaining notes are on the crystal's structure and ground state.", "The gap in r²SCAN is typically 20 to 30% too narrow, by our tests."], "caution": "Some of these results are doubtful; see the notes after them.", "values": {"sites": {"Pb1": {"Vzz_1e21_V_per_m2": 23.6, "asymmetry": 0.05}, "Pb2": {"Vzz_1e21_V_per_m2": 20.2, "asymmetry": 0.24}, "Pb3": {"Vzz_1e21_V_per_m2": 21.7, "asymmetry": 0.24}, "La1": {"Vzz_1e21_V_per_m2": -11.0, "asymmetry": 0.07, "isotope": "139La", "quadrupole_coupling_size_MHz": 54.9, "highest_NQR_line_MHz": 11.8}, "La2": {"Vzz_1e21_V_per_m2": -10.7, "asymmetry": 0.05, "isotope": "139La", "quadrupole_coupling_size_MHz": 53.1, "highest_NQR_line_MHz": 11.4}, "Bi": {"Vzz_1e21_V_per_m2": 17.9, "asymmetry": 0.12, "Vzz_axis": "at 61° to its shortest bond (to O)", "isotope": "209Bi", "quadrupole_coupling_size_MHz": 183, "highest_NQR_line_MHz": 30.5}, "O1": {"Vzz_1e21_V_per_m2": -7.34, "asymmetry": 0.72, "isotope": "17O", "quadrupole_coupling_size_MHz": 4.54, "highest_NQR_line_MHz": 1.26}, "O2": {"Vzz_1e21_V_per_m2": -6.42, "asymmetry": 0.05, "isotope": "17O", "quadrupole_coupling_size_MHz": 3.97, "highest_NQR_line_MHz": 1.19}, "O3": {"Vzz_1e21_V_per_m2": -7.26, "asymmetry": 0.78, "isotope": "17O", "quadrupole_coupling_size_MHz": 4.49, "highest_NQR_line_MHz": 1.23}, "O4": {"Vzz_1e21_V_per_m2": 3.5, "asymmetry": 0.18, "isotope": "17O", "quadrupole_coupling_size_MHz": 2.17, "highest_NQR_line_MHz": 0.645}, "O5": {"Vzz_1e21_V_per_m2": -7.58, "asymmetry": 0.63, "isotope": "17O", "quadrupole_coupling_size_MHz": 4.69, "highest_NQR_line_MHz": 1.32}, "O6": {"Vzz_1e21_V_per_m2": -7.68, "asymmetry": 0.91, "isotope": "17O", "quadrupole_coupling_size_MHz": 4.75, "highest_NQR_line_MHz": 1.27}, "O7": {"Vzz_1e21_V_per_m2": -7.33, "asymmetry": 0.62, "isotope": "17O", "quadrupole_coupling_size_MHz": 4.54, "highest_NQR_line_MHz": 1.28}}}, "structure": {"cell": {"a": 13.392, "b": 7.809, "c": 7.761, "beta": 124.81}, "sites": [["Pb", "2a", 0, 0, 0], ["Pb", "2b", 0, 0.0017, 0.5], ["Pb", "4c", 0.2481, 0.7541, 0.9996], ["La", "2a", 0, 0.4984, 0], ["La", "4c", 0.2457, 0.7485, 0.5045], ["Bi", "2b", 0, 0.4654, 0.5], ["O", "4c", 0.0889, 0.004, 0.338], ["O", "4c", 0.1199, 0.2247, 0.657], ["O", "4c", 0.1244, 0.213, 0.0839], ["O", "4c", 0.1244, 0.4923, 0.3753], ["O", "4c", 0.1253, 0.7841, 0.0946], ["O", "4c", 0.1326, 0.8058, 0.6687], ["O", "4c", 0.1619, 0.5034, 0.91]], "relaxed_in": "r²SCAN", "starting_structure": "a guess, made by putting other elements into another crystal's structure, and relaxing or resizing it with learned potentials"}, "ground_state": {"method": "r²SCAN", "program": "dft", "energy_above_hull_meV_per_atom": 0, "magnetic_order": "none"}, "notes_on_the_results": {"notes": ["By Löwdin's projections, Bi's p orbital along the axis of Vzz holds 0.50 electrons, and the two across it 0.53 each on average. These counts move charge from anions to cations, so they compare only between sites with like neighbours, and to about 0.03 electron. In our tests an imbalance of under 0.2 electron followed the gradient poorly.", "Where the asymmetry is near 1, Vzz's sign and axis say little."]}, "run_times": {"this_property": ["r²SCAN single point with electric field gradients (22 atoms, 5×5×5 k-mesh, 800 eV cutoff): 71 s on 16 vCPUs (Intel Xeon).", "r²SCAN single point (22 atoms, 5×5×5 k-mesh): 32 s on 16 vCPUs (Intel Xeon).", "Together these used 27 vCPU-minutes."]}}